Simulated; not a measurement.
{"formula": "LiTl3U3S8", "space_group": "R-3m", "property": "refractive index and optical absorption", "method": {"name": "r²SCAN+rVV10 by independent particles, moved to HSE06's gap, without excitons, local fields, phonons or spin–orbit coupling", "program": "dft", "known_error": "We have no test on magnets, and in our tests on 54 other crystals with direct gaps over 1.2 eV, it missed the refractive index measured below the gap by 3% on average."}, "notes": ["Spin–orbit coupling, which is left out, splits a partly filled f shell, and may change the gap and this spectrum markedly.", "The onsets share the error of HSE06's gap. We have no test on such magnets, and in our tests on four magnetic dioxides of actinides HSE06 missed the measured gap by 0.3 eV on average.", "The remaining notes are on the crystal's structure and ground state.", "A partly filled 5f shell has several states in r²SCAN, and a calculation can end in one that is up to 0.1 eV per atom above the lowest, with another gap and another ranking of the magnetic orders.", "The ground state's moments on uranium are the spins alone, without the orbital moments that spin–orbit coupling brings. The real moments on uranium, and their order, may be quite different, or they may vanish.", "r²SCAN puts the filled 5f levels of uranium too high and the empty ones too low, so the real gap may be much wider than r²SCAN's.", "With spin–orbit coupling a gap in r²SCAN+rVV10 is usually too narrow, so it needn't be nearer the real one than the gap without.", "r²SCAN+rVV10 can choose the wrong magnetic order, or give one to a crystal that really has none."], "caution": "Some of these results are doubtful; see the notes after them.", "values": {"refractive_index_at_long_wavelengths": 2.58, "electronic_permittivity": 6.66, "refractive_index_at_589_nm": 3.07, "refractive_index_at_589_nm_by_polarisation": {"across c": 3.32, "along c": 2.5}, "birefringence_at_long_wavelengths": 0.293, "birefringence_at_589_nm": 0.819, "abbe_number": null, "onset_of_direct_absorption_at_1_per_μm_eV": 2.29, "onset_above_band_gap_eV": 0.13, "onset_of_direct_absorption_at_10_per_μm_eV": 2.35, "direct_absorption_at_589_nm_per_μm": 0, "efficiency_of_an_ideal_solar_cell_0.5_μm_thick_by_direct_absorption_percent": 15.4}, "structure": {"cell": {"a": 7.973, "c": 22.085}, "sites": [["Li", "3a", 0, 0, 0], ["Tl", "9d", 0.5, 0, 0.5], ["U", "9e", 0.5, 0, 0], ["S", "6c", 0, 0, 0.2657], ["S", "18h", 0.1616, 0.8384, 0.6019]], "relaxed_in": "r²SCAN+rVV10", "starting_structure": "a calculated one from the Alexandria database"}, "ground_state": {"method": "r²SCAN+rVV10", "program": "dft", "energy_above_hull_meV_per_atom": 50, "magnetic_order": "antiferromagnetic"}, "notes_on_the_results": {"notes": ["Every transition is moved up by 1.69 eV, which makes the least direct gap 2.29 eV, as in HSE06. The band gap in HSE06 is 2.17 eV, and without phonons nothing is absorbed between the two.", "The transition across r²SCAN+rVV10's least direct gap is forbidden or nearly so: its Kane energy 2|p|²/m is under 0.01 eV. The first transition at that point whose mean Kane energy is 1 eV or more lies 2.79 eV higher. But absorption is strong just above that gap, so the transition across the least direct gap doesn't describe the edge.", "Some polarisation reaches 1 per μm at 2.29 eV, and at 2.78 eV all of them do, a spread of 0.49 eV. By axis, it is first reached at 2.29 eV across c and 2.78 eV along c.", "Up to 9 eV, the mean ε₂, smoothed by 0.1 eV, has peaks of 8.7 at 2.5 eV and 9.4 at 6.2 eV.", "The mean index doesn't rise from 656 nm to 486, where it is 2.88 and 2.11, so it has no Abbe number.", "Sunlight (AM1.5G) offers 11.2 mA/cm² above the band gap of 2.17 eV, of which a film 500 nm thick on a mirror, with no reflection at its front, absorbs 9.0 by direct transitions. With only the radiative loss of a perfect absorber with that gap, a film's efficiency would be 15.4%. That is as uncertain as the absorption near the edge.", "The shift exceeds the gap that it corrects, so the strength of the absorption near the edge is uncertain. Where that absorption is strong, the index is uncertain too, even at long wavelengths. In a magnet one shift for all transitions is crude, and those within an ion's own shell, which colour many such crystals, are missing. With Tl and uranium, spin–orbit coupling could lower the edge by anything from almost nothing to about 1.2 eV, and no value from this spectrum is corrected for that. If p, d or f levels of Tl and uranium form a band edge, spin–orbit coupling mixes them, which can brighten a weak or forbidden transition, though not one that parity forbids, and can shrink the spread between polarisations. r²SCAN+rVV10 misplaces the f levels of uranium, so the transitions from or to them are unreliable.", "The remaining notes are on the crystal's structure and ground state.", "The ground state's band edges weren't searched for again with spin–orbit coupling, so its gap with that may be too wide."]}, "run_times": {"this_property": ["HSE06 single point with band energies, 2 runs (30 atoms, 16 k-points, bands at 4 k-points, spin-polarised): 12 to 13 min each on 32 vCPUs (Intel Xeon).", "PBEsol+U single point, 2 runs (30 atoms, 4 k-points, spin-polarised): 22 to 87 s each on 4 vCPUs (Intel Xeon).", "PBEsol+U search for the lowest filling of the orbitals (30 atoms, 4 k-points, spin-polarised, light settings): 11 min on 4 vCPUs (Intel Xeon).", "r²SCAN+rVV10 single point with independent-particle optics, 2 runs (30 atoms, 50 k-points, spin-polarised): 1.8 min (1 k-point for the optics, 118 empty bands) and 13 min (217 empty bands, k·p interpolation between the k-points) on 16 vCPUs.", "Together these used 19 vCPU-hours."]}}